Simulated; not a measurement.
{"formula": "C6N3S2F8", "space_group": "P-1", "property": "effective masses", "method": {"name": "r²SCAN+rVV10 without spin–orbit coupling or phonons, as the bare bands' conductivity masses, averaged over each edge's carriers at 300 K", "program": "The DFT code and BoltzTraP2 26.3.1"}, "notes": ["A carrier's mass is the harmonic mean over directions.", "The distance to the next band is the least at one k-point, among the states within 0.1 eV of the edge.", "Values are capped at 50 mₑ. A heavier mass is only rough, and the interpolation's noise can make it far too light.", "Coordinates of k are in the reciprocal axes of the conventional cell."], "caution": "The crystal's structure or ground state is in some doubt; see the notes after the results.", "structure": {"cell": {"a": 5.704, "b": 7.995, "c": 11.453, "alpha": 111.59, "beta": 99.37, "gamma": 91.15}, "sites": [["C", "2i", 0.0542, 0.1297, 0.2114], ["C", "2i", 0.1784, 0.2577, 0.4464], ["C", "2i", 0.219, 0.1094, 0.3187], ["C", "2i", 0.2945, 0.3956, 0.6972], ["C", "2i", 0.3282, 0.2467, 0.5688], ["C", "2i", 0.4262, 0.3566, 0.8098], ["N", "2i", 0.0778, 0.8468, 0.8672], ["N", "2i", 0.3017, 0.2727, 0.8634], ["N", "2i", 0.3435, 0.5909, 0.1525], ["S", "2i", 0.214, 0.6555, 0.0403], ["S", "2i", 0.4609, 0.2278, 0.978], ["F", "2i", 0.0552, 0.7617, 0.5512], ["F", "2i", 0.0601, 0.4003, 0.7008], ["F", "2i", 0.1742, 0.9453, 0.3209], ["F", "2i", 0.2312, 0.4192, 0.4413], ["F", "2i", 0.2692, 0.0853, 0.5735], ["F", "2i", 0.3792, 0.5566, 0.7005], ["F", "2i", 0.4452, 0.1263, 0.3024], ["F", "2i", 0.4403, 0.7424, 0.4399]], "relaxed_in": "r²SCAN+rVV10", "starting_structure": "a measured one from the Crystallography Open Database"}, "values": {"electron_mass_mₑ": 4.7, "electron_masses_by_direction_mₑ": {"at 5° from b": 2.2, "at 7° from a": 6.0, "normal to the ab plane": "over 50"}, "electron_density_of_states_mass_mₑ": 5.0, "effective_density_of_conduction_states_at_300_K_per_cm3": 2.8e+20, "conduction_bottom_at": "zone-boundary point k = (0.5, 0.5, −0.5)", "distance_to_the_next_conduction_band_eV": 0.83, "hole_mass_mₑ": 4.8, "hole_masses_by_direction_mₑ": {"along b": 2.3, "at 2° from a": 5.5, "normal to the ab plane": "over 50"}, "hole_density_of_states_mass_mₑ": 5.0, "effective_density_of_valence_states_at_300_K_per_cm3": 2.8e+20, "valence_top_at": "zone-boundary point k = (0.5, −0.5, 0)", "distance_to_the_next_valence_band_eV": 2.26}, "ground_state": {"method": "r²SCAN+rVV10", "program": "dft", "energy_above_hull_meV_per_atom": 307, "magnetic_order": "none"}, "notes_on_the_results": {"notes": ["Electrons, whose edge lies at the zone-boundary point k = (0.5, 0.5, −0.5): 2.16 mₑ at 5° from b, 5.97 at 7° from a and 690 normal to the ab plane, with a harmonic mean of 4.75. Their density-of-states mass, with all bands and valleys, is 4.95 mₑ. At the edge's own wavevector, the next band lies 1.30 eV higher. Among the states within 0.1 eV of the edge, that vertical distance falls to about 0.83 eV.", "The valence band comes within 0.02 eV of its top at the zone-boundary point k = (0.5, 0.5, −0.5) too.", "Holes, whose edge lies at the zone-boundary point k = (0.5, −0.5, 0): 2.26 mₑ along b, 5.48 at 2° from a and 3600 normal to the ab plane, with a harmonic mean of 4.80. Their band comes within 0.02 eV of that edge at the zone-boundary point k = (0.5, 0.5, −0.5), where the gap counts as direct. Their density-of-states mass, with all bands and valleys, is 5.02 mₑ. At the edge's own wavevector, the next band lies 2.32 eV lower. Among the states within 0.1 eV of the edge, that vertical distance falls to about 2.26 eV.", "The remaining notes are on the crystal's structure and ground state.", "Its volume ends 7% smaller than in the measured structure from which it began. The calculation leaves out thermal and zero-point expansion.", "In our tests on crystals of molecules, so narrow a gap in r²SCAN+rVV10 was typically 25 to 40% narrower than HSE06's, which may itself be too narrow."], "on_the_method": {"known_error": "We have no test on crystals of molecules or on bands as narrow as its electrons' and holes', whose masses depend strongly on the functional, and whose real carriers often hop as small polarons."}}, "run_times": {"this_property": ["r²SCAN+rVV10 single point with band energies, 4 runs (38 atoms, 60 k-points): from 19 s (bands at 274 k-points) to 53 s (bands at 320 k-points) on 16 vCPUs, summing to 2.4 min.", "BoltzTraP2, band interpolation and Boltzmann transport (38 atoms, 2 bands, 311 irreducible k-points): 2 s on 4 vCPUs (AMD EPYC).", "Together these used 39 vCPU-minutes."]}}